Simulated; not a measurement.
{"formula": "BaRu2P2", "space_group": "I4/mmm", "property": "surface energy and work function", "of": {"face": "(1 0 1)", "termination": "half a plane of Ba, with Ru at 0.96 Å beneath it as cut"}, "method": {"name": "r²SCAN on a slab", "program": "dft", "known_error": "In our r²SCAN tests, work functions were 0.2 eV too low on average and up to 0.7 (37 faces of 16 crystals), and five elements' mean surface energies within 21% of measurement; compounds' are untested."}, "notes": ["Those differ slightly, which adds to the error of any difference between the runs, and can by itself fail a check.", "The surface stress is rough: in our test on one face of a metal, it went from 0.8 to 1.9 N/m with the mesh and the thickness.", "The cut leaves half of one plane on each side, and a face that ends in a whole plane can have very different values.", "The cut breaks 15.4 Ba–P (3.44 Å), 7.7 Ru–P (2.31 Å) and 7.7 Ru–Ru (2.85 Å) bonds per nm², for the two new faces together.", "The slab is bare and stoichiometric. A learned potential (PET-OMat) chose its cut and starting positions, from which r²SCAN relaxed it. A reconstruction may have been missed, and no other thickness was tried."], "structure": {"cell": {"a": 4.035, "c": 12.237}, "sites": [["Ba", "2a", 0, 0, 0], ["Ru", "4d", 0, 0.5, 0.25], ["P", "4e", 0, 0, 0.3423]], "relaxed_in": "r²SCAN", "starting_structure": "a calculated one from the Materials Project", "slab": {"atoms": 40, "thickness_A": 15.3, "surface_cell": {"a": 6.75, "b": 8.07, "gamma": 72.6}}}, "values": {"surface_energy_J_per_m2": 1.54, "work_function_eV": 2.88, "tensile_surface_stress_averaged_over_directions_N_per_m": 1.1, "outer_atoms_move_out_from_slab_middle_A": {"Ba": -0.25}}, "ground_state": {"method": "r²SCAN", "program": "dft", "energy_above_hull_meV_per_atom": 0, "magnetic_order": "none"}, "notes_on_the_results": {"notes": ["Another cut of this face gives 1.5 J/m²."]}, "run_times": {"this_property": ["The learned potential PET-OMat, first guess at the structure, which DFT may not use (5 atoms): 10 s on 4 vCPUs (AMD EPYC).", "The learned potential PET-OMat, screening and relaxations of candidate slabs, 3 runs (at most 112 atoms): from 36 s (1 face) to 82 s (12 faces) on 16 vCPUs (AMD EPYC), summing to 2.6 min.", "r²SCAN relaxation in a fixed cell, 4 runs (cell with vacuum): from 26 s (20 atoms, 81 k-points, 4 steps) to 45 s (25 atoms, 45 k-points, 5 steps) on 16 vCPUs (AMD EPYC), summing to 2.5 min.", "r²SCAN single point (30 atoms, 100 k-points, cell with vacuum): 70 s on 16 vCPUs (AMD EPYC).", "r²SCAN single point, 5 runs: from 20 s (10 atoms, 1,100 k-points) to 53 s (25 atoms, 98 k-points, cell with vacuum) on 16 vCPUs (AMD EPYC), summing to 3.2 min.", "r²SCAN single point, 2 runs (5 atoms): 55 s (2,254 k-points) and 62 s (1,904 k-points) on 4 vCPUs (AMD EPYC).", "Together these used 2.7 vCPU-hours.", "These runs were for 4 cuts of its faces together."]}}